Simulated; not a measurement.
{"formula": "Mo3Al4Ge2", "space_group": "C2", "property": "relaxed structure and formation energy", "method": {"name": "r²SCAN", "program": "dft", "known_error": "On alloys and other crystals with few anions or none in our tests, it missed measured formation enthalpies by 0.05 eV per atom and volumes by 1.5% on average. Its competing phases and elements may have used any of our builds. Put on one zero, their energies agreed within 0.13 meV per atom in nine of ten, but about one magnetic run in fifty ended in another state."}, "notes": ["A learned potential took the relaxation's first steps, and DFT finished it. No distortion of lower symmetry was looked for, except any that an order of spins or orbitals brings, so the crystal may be unstable against one.", "The hull is built from a list of measured and predicted phases of these elements, in the same method. Most of those were relaxed by a learned potential and then loosely by DFT, which in a few left the potential's cell as it was.", "In our tests the cohesive energies of 22 transition metals missed by 0.4 eV per atom on average, and a compound carries its elements' errors in proportion.", "The states at the Fermi level are averaged over about 0.1 eV.", "A label such as Mo1 counts that element's sites, in the structure's order.", "The formation energy is relative to bcc Mo, fcc Al and diamond Ge.", "Our list of phases has no other structure of this formula, so none was compared."], "values": {"formation_energy_eV_per_atom": -0.251, "energy_above_hull_meV_per_atom": 45, "cohesive_energy_eV_per_atom": 4.59, "band_gap_eV": 0.0, "states_at_fermi_level_per_eV_per_atom": 0.33, "unenhanced_sommerfeld_coefficient_mJ_per_K2_per_mol_of_atoms": 0.78, "density_g_per_cm3": 6.65, "volume_Å3_per_atom": 15.02, "magnetic_order": "none", "dimensions_of_bonding": 3, "is_polar": true, "nearest_neighbours_Å": {"Mo–Ge": 2.6, "Mo–Al": 2.61, "Al–Al": 2.62, "Al–Ge": 2.62}, "neighbours": {"Mo1": "2 Ge at 2.60 Å, 8 Al at 2.63 to 2.80 Å and 2 Mo at 3.20 Å", "Mo2": "6 Al at 2.61 to 2.83 Å, 4 Ge at 2.62 to 2.80 Å and 4 Mo at 3.10 to 3.44 Å", "Al1": "5 Al (2 at 2.62, 2 at 2.78 and 1 at 2.80 Å), 5 Mo (2 at 2.68 and 3 at 2.79 Å) and 2 Ge at 3.15 Å", "Al2": "2 Ge at 2.62 Å, 5 Mo (2 at 2.67, 1 at 2.77 and 2 at 2.80 Å) and 5 Al (2 at 2.78, 1 at 2.80 and 2 at 3.18 Å)", "Al3": "5 Mo at 2.61 to 2.83 Å, 3 Al (1 at 2.62, 1 at 3.18 and 1 at 3.22 Å) and 4 Ge at 2.66 to 2.81 Å", "Ge": "5 Mo at 2.60 to 2.80 Å and 6 Al (5 at 2.62 to 2.81 and 1 at 3.15 Å)"}, "shortest_distances_of_other_pairs_Å": {"Ge–Ge": 3.23}, "lowest_mixture_of_other_formulas": [{"formula": "MoAlGe", "space_group": "P3_212", "share_of_atoms": 0.667, "formation_energy_eV_per_atom": -0.264, "structure_is_from": "the Materials Project"}, {"formula": "Mo3Al8", "space_group": "C2/m", "share_of_atoms": 0.291, "formation_energy_eV_per_atom": -0.372, "structure_is_from": "the Materials Project"}, {"formula": "Mo3Al", "space_group": "Pm-3n", "share_of_atoms": 0.042, "formation_energy_eV_per_atom": -0.257, "structure_is_from": "the Materials Project"}], "energy_above_that_mixture_meV_per_atom": 45}, "structure": {"cell": {"a": 4.83, "b": 8.362, "c": 6.693, "beta": 89.88}, "sites": [["Mo", "2a", 0, 0, 0], ["Mo", "4c", 0.2328, 0.2329, 0.3406], ["Al", "2a", 0, 0.3339, 0], ["Al", "2a", 0, 0.6689, 0], ["Al", "4c", 0.239, 0.9027, 0.3319], ["Ge", "4c", 0.2358, 0.5664, 0.3287]], "relaxed_in": "r²SCAN", "before_relaxation": {"source": "a calculated one, made by putting other elements into a structure from the Materials Project or the Crystallography Open Database and relaxing it with the learned potential PET-OMat", "space_group": "C2", "cell": {"a": 4.872, "b": 8.441, "c": 6.71, "beta": 90.08}, "sites": [["Mo", "2a", 0, 0, 0], ["Mo", "4c", 0.2367, 0.2355, 0.3394], ["Al", "2a", 0, 0.3327, 0], ["Al", "2a", 0, 0.6691, 0], ["Al", "4c", 0.2422, 0.9045, 0.3326], ["Ge", "4c", 0.2415, 0.5691, 0.3298]]}}, "notes_on_the_results": {"notes": ["No lower state came from starting with parallel or opposed spins."]}, "run_times": {"relaxation_and_ground_state": ["The learned potential PET-MAD, first guess at the structure, which DFT may not use (9 atoms): 16 s on 4 vCPUs (AMD EPYC).", "r²SCAN single point, 7 runs (9 atoms): from 14 s (75 k-points, spin-polarised) to 28 s (240 k-points, spin-polarised, light settings) on 4 vCPUs (AMD EPYC), summing to 2.4 min.", "r²SCAN single point, 5 runs: from 10 s (9 atoms, 600 k-points) to 15 s (9 atoms, 240 k-points, spin-polarised, light settings) on 16 vCPUs (AMD EPYC), summing to 66 s.", "r²SCAN relaxation (9 atoms, 320 k-points, 7 steps): 15 s on 16 vCPUs (AMD EPYC).", "r²SCAN single point with band energies (9 atoms, 320 k-points, bands at 438 k-points): 17 s on 16 vCPUs (AMD EPYC).", "Together these used 37 vCPU-minutes."]}}